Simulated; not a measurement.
{"formula": "C17H12N2O", "space_group": "P-1", "property": "relaxed structure and formation energy", "method": {"name": "r²SCAN+rVV10", "program": "dft", "known_error": "On molecular and organic crystals with hydrogen in our tests, none with a Hubbard U, it put 14 formation energies 0.1 eV per atom below their measured enthalpies, and made volumes 5% too small, on average. Its competing phases and elements may have used any of our builds. Put on one zero, their energies agreed within 0.13 meV per atom in nine of ten, but about one magnetic run in fifty ended in another state."}, "notes": ["The hull is built from a list of measured and predicted phases of these elements, in the same method. Most of those were relaxed by a learned potential and then loosely by DFT, which in a few left the potential's cell as it was.", "The formation energy leaves out zero-point energy, which matters with so much hydrogen.", "The cohesive energy is relative to free atoms, and not to free molecules.", "An organic compound can lie far above the hull and still keep, since its bonds change only over high barriers.", "The groups are judged by their atoms' distances, and leave out bonds to metals.", "A label such as C1 counts that element's sites, in the structure's order.", "The formation energy is relative to graphite, H₂ molecules, O₂ molecules and N₂ molecules.", "Our list of phases has no other structure of this formula, so none was compared."], "caution": "Some of these results are doubtful; see the notes after them.", "structure": {"cell": {"a": 6.863, "b": 9.302, "c": 10.83, "alpha": 98.78, "beta": 106.42, "gamma": 103}, "sites": [["C", "2i", 0.0331, 0.1174, 0.257], ["C", "2i", 0.0418, 0.9689, 0.2547], ["C", "2i", 0.0589, 0.1473, 0.8735], ["C", "2i", 0.1404, 0.2309, 0.3717], ["C", "2i", 0.1554, 0.9343, 0.3693], ["C", "2i", 0.2034, 0.4155, 0.9478], ["C", "2i", 0.2222, 0.4092, 0.0783], ["C", "2i", 0.253, 0.1957, 0.4861], ["C", "2i", 0.2452, 0.5574, 0.781], ["C", "2i", 0.2588, 0.0471, 0.4848], ["C", "2i", 0.2685, 0.5581, 0.916], ["C", "2i", 0.2675, 0.6414, 0.5854], ["C", "2i", 0.3007, 0.5419, 0.1767], ["C", "2i", 0.3195, 0.6718, 0.725], ["C", "2i", 0.347, 0.6899, 0.0189], ["C", "2i", 0.3622, 0.6827, 0.1474], ["C", "2i", 0.4464, 0.8208, 0.7939], ["H", "2i", 0.0578, 0.8491, 0.0754], ["H", "2i", 0.0585, 0.8564, 0.8319], ["H", "2i", 0.1346, 0.3465, 0.3729], ["H", "2i", 0.194, 0.1205, 0.9379], ["H", "2i", 0.1554, 0.4504, 0.7108], ["H", "2i", 0.1616, 0.8189, 0.3688], ["H", "2i", 0.1781, 0.3016, 0.104], ["H", "2i", 0.3347, 0.2839, 0.5759], ["H", "2i", 0.3115, 0.5359, 0.2775], ["H", "2i", 0.3442, 0.0181, 0.5739], ["H", "2i", 0.3926, 0.8002, 0.9978], ["H", "2i", 0.4195, 0.7863, 0.2241], ["O", "2i", 0.1284, 0.293, 0.8469], ["N", "2i", 0.2219, 0.6144, 0.4713], ["N", "2i", 0.4498, 0.0571, 0.1511]], "relaxed_in": "r²SCAN+rVV10", "before_relaxation": {"source": "a measured one from the Crystallography Open Database", "space_group": "P-1", "cell": {"a": 7.296, "b": 9.496, "c": 11.028, "alpha": 97.71, "beta": 107.95, "gamma": 105.16}, "sites": [["C", "2i", 0.0273, 0.1043, 0.2549], ["C", "2i", 0.0432, 0.9632, 0.2528], ["C", "2i", 0.0511, 0.1531, 0.8734], ["C", "2i", 0.126, 0.2171, 0.3675], ["C", "2i", 0.1578, 0.9358, 0.3664], ["C", "2i", 0.2044, 0.4201, 0.9491], ["C", "2i", 0.2207, 0.4152, 0.0767], ["C", "2i", 0.2382, 0.1883, 0.48], ["C", "2i", 0.2476, 0.5572, 0.7823], ["C", "2i", 0.2541, 0.0476, 0.4799], ["C", "2i", 0.2704, 0.5584, 0.917], ["C", "2i", 0.2727, 0.6359, 0.5881], ["C", "2i", 0.2998, 0.5463, 0.1721], ["C", "2i", 0.3216, 0.6666, 0.7274], ["C", "2i", 0.3499, 0.6884, 0.0175], ["C", "2i", 0.3644, 0.6828, 0.1433], ["C", "2i", 0.4504, 0.8155, 0.7962], ["H", "2i", 0.0495, 0.8453, 0.0863], ["H", "2i", 0.0513, 0.8759, 0.8208], ["H", "2i", 0.1163, 0.3127, 0.367], ["H", "2i", 0.1612, 0.1292, 0.9334], ["H", "2i", 0.1685, 0.4657, 0.7235], ["H", "2i", 0.1704, 0.8409, 0.3666], ["H", "2i", 0.1782, 0.3236, 0.0978], ["H", "2i", 0.3036, 0.2639, 0.5565], ["H", "2i", 0.3098, 0.5425, 0.2577], ["H", "2i", 0.33, 0.0276, 0.5565], ["H", "2i", 0.3939, 0.7811, 0.9984], ["H", "2i", 0.4176, 0.7707, 0.2088], ["O", "2i", 0.1275, 0.2965, 0.8486], ["N", "2i", 0.2318, 0.61, 0.4773], ["N", "2i", 0.4467, 0.0653, 0.1504]]}}, "values": {"formation_energy_eV_per_atom": 0.039, "energy_above_hull_meV_per_atom": 273, "cohesive_energy_eV_per_atom": 5.32, "band_gap_eV": 1.95, "gap_is_direct": false, "least_direct_gap_eV": 1.97, "density_g_per_cm3": 1.38, "volume_Å3_per_atom": 9.82, "magnetic_order": "none", "covalent_groups_of_non_metals_per_formula_unit": {"C17H12N2O": 1}, "dimensions_of_bonding": 0, "is_polar": false, "nearest_neighbours_Å": {"C–H": 1.08, "C–N": 1.16, "C–O": 1.34, "C–C": 1.37}, "neighbours": {"C1, C4, C5, C7, C8, C9, C10, C13, C15 and C16": "1 H at 1.08 to 1.09 Å and 2 C at 1.37 to 1.43 Å (C–C–C 120 to 130°)", "C2, C11 and C14": "3 C at 1.37 to 1.50 Å", "C3": "2 H at 1.10 Å (109° apart), 1 O at 1.43 Å and 1 C at 1.50 Å (O–C–C 109°)", "C6": "1 O at 1.34 Å and 2 C at 1.39 and 1.43 Å", "C12 and C17": "1 N at 1.16 Å and 1 C at 1.42 Å (N–C–C 179°)", "H1, H2, H3, H4, H5, H6, H7, H8, H9, H10, H11 and H12": "1 C at 1.08 to 1.10 Å", "O": "2 C at 1.34 and 1.43 Å (118° apart)", "N1 and N2": "1 C at 1.16 Å"}, "lowest_mixture_of_other_formulas": [{"formula": "C", "share_of_atoms": 0.5}, {"formula": "NH3·H2O", "space_group": "Pbca", "share_of_atoms": 0.219, "formation_energy_eV_per_atom": -0.675}, {"formula": "CH4", "space_group": "I-43m", "share_of_atoms": 0.156, "formation_energy_eV_per_atom": -0.258, "structure_is_from": "the Materials Project"}, {"formula": "NH3", "space_group": "P2_13", "share_of_atoms": 0.125, "formation_energy_eV_per_atom": -0.365, "structure_is_from": "the Materials Project"}], "energy_above_that_mixture_meV_per_atom": 273}, "measured": ["Measured at an unlisted temperature: a = 7.296 Å, b = 9.496 Å, c = 11.028 Å, α = 97.71°, β = 107.95° and γ = 105.16° (Yousuf et al., Acta Crystallographica E, 2015; COD 2240909). The relaxed volume is 7.8% smaller. In the measured cell, the relaxed fractional coordinates put every atom but H within 0.14 Å of its measured place, and every H within 0.31 Å. A measured place of H is often rough, above all where it was found with X-rays, which hardly see H and put it too near the atom that it is bonded to."], "notes_on_the_results": {"notes": ["DFT reaches this structure both by itself and after a learned potential has taken the relaxation's first steps. No distortion of lower symmetry was looked for, except any that an order of spins or orbitals brings, so the crystal may be unstable against one.", "Its volume ends 8% smaller than in the measured structure from which it began. The calculation leaves out thermal and zero-point expansion.", "The strongest bonds, judged by their lengths, form separate C₁₇H₁₂ON₂ groups, and the shortest contact between those is H–H at 2.27 Å. Between atoms other than H it is C–N at 3.29 Å.", "No moments survive from a start with parallel spins.", "The band gap is indirect, from the zone-boundary point k = (0, 0, 0.5) to Γ. The least direct gap lies at Γ. Here k is in the reciprocal axes of the conventional cell.", "In our tests on crystals of molecules, so narrow a gap in r²SCAN+rVV10 was typically 25 to 40% narrower than HSE06's, which may itself be too narrow."]}, "run_times": {"relaxation_and_ground_state": ["The learned potential PET-MAD, first guess at the structure, which DFT may not use (64 atoms): 35 s on 4 vCPUs (Intel Xeon).", "r²SCAN+rVV10 single point, 2 runs (64 atoms, 18 k-points, spin-polarised): 16 to 19 s each on 16 vCPUs.", "r²SCAN+rVV10 relaxation, 5 runs (64 atoms): from 8 s (12 k-points, 2 steps) to 35 s (18 k-points, 13 steps) on 16 vCPUs (AMD EPYC), summing to 97 s.", "r²SCAN+rVV10 single point with band energies, 2 runs (64 atoms, 18 k-points): 18 s (bands at 45 k-points) and 43 s (bands at 79 k-points) on 16 vCPUs.", "Together these used 54 vCPU-minutes."]}}